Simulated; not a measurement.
{"formula": "BaAl4O7", "space_group": "Pnma", "property": "Seebeck coefficient against doping and temperature", "of": {"carriers": "electrons"}, "method": {"name": "Boltzmann equation at a constant relaxation time, on r²SCAN's bands with spin–orbit coupling", "program": "The DFT code and BoltzTraP2 26.3.1", "known_error": "In our only tests with gaps over 1 eV in r²SCAN, on three oxides and TiCoSb, whose gaps reach 2.2 eV, it fell short of all 14 measured coefficients, typically by a third. Our checks add no k-points between the lines that a note describes, so a value can occasionally be off by several times what they show, above all where many bands cross near an edge, as in a supercell."}, "notes": ["Each mass is that of one parabolic band with as many electrons and the same conductivity or Seebeck coefficient.", "The values without an axis are for grains of all orientations side by side.", "While one sign of carrier conducts, the coefficient depends on how the relaxation time changes with energy, and not on its length. The second set of values has scattering in proportion to the density of states, which in doped crystals missed measurements by more, nearly always falling short, and sometimes had the wrong sign.", "The highest power factor is sought among the dopings of 10¹⁷ to 10²¹ per cm³ that give the coefficient the carriers' own sign, and leave the Fermi level within 0.5 eV of the gap.", "Doping only moves the Fermi level in the static crystal's bands, which is crude at 10²¹ per cm³. Phonon drag and polarons are left out, and whether the crystal can be so doped or so heated isn't calculated.", "The remaining notes are on the crystal's structure and ground state.", "The gap in r²SCAN is typically 20 to 30% too narrow, by our tests."], "caution": "The crystal's structure or ground state is in some doubt; see the notes after the results.", "values": {"net_doping_per_cm3": [1e+18, 1e+19, 1e+20, 1e+21], "seebeck_coefficient_microvolt_per_K": {"300 K": [-382, -194, -56, null], "600 K": [-472, -277, -109, null], "900 K": [-526, -330, -151, null]}, "seebeck_coefficient_with_scattering_by_density_of_states_microvolt_per_K": {"300 K": [-338, -154, -32, null], "600 K": [-424, -231, -71, null], "900 K": [-476, -280, -107, null]}, "seebeck_coefficient_by_axis_microvolt_per_K": {"a": {"300 K": [-382, -193, -55, null], "600 K": [-469, -274, -108, null], "900 K": [-524, -328, -151, null]}, "b": {"300 K": [-381, -193, -57, null], "600 K": [-473, -278, null, null], "900 K": [-528, -332, -153, null]}, "c": {"300 K": [-384, -196, -57, null], "600 K": [-473, -278, -108, null], "900 K": [-526, -329, -149, null]}}, "conductivity_over_relaxation_time_1e18_per_ohm_m_s": {"300 K": [0.066, 0.66, 6.2, null], "600 K": [0.064, 0.64, 6.1, null], "900 K": [0.062, 0.62, 6.0, null]}, "conductivity_over_relaxation_time_by_axis_1e18_per_ohm_m_s": {"a": {"300 K": [0.068, 0.67, 6.1, null], "600 K": [0.065, 0.64, 6.0, null], "900 K": [0.062, 0.62, 5.9, null]}, "b": {"300 K": [0.069, 0.68, 6.6, null], "600 K": [0.067, 0.67, 6.5, null], "900 K": [0.066, 0.65, 6.4, null]}, "c": {"300 K": [0.061, 0.61, 6.0, null], "600 K": [0.061, 0.6, 5.8, null], "900 K": [0.059, 0.59, 5.6, null]}}, "fermi_level_above_the_conduction_band_bottom_eV": {"300 K": [-0.05, 0.02, 0.18, null], "600 K": [-0.15, -0.03, 0.17, null], "900 K": [-0.28, -0.09, 0.14, null]}, "conductivity_mass_in_electron_masses": {"300 K": [0.43, 0.43, 0.45, null], "600 K": [0.44, 0.44, 0.46, null], "900 K": [0.45, 0.45, 0.47, null]}, "seebeck_mass_in_electron_masses": {"300 K": [0.42, 0.42, 0.41, null], "600 K": [0.42, 0.42, 0.43, null], "900 K": [0.43, 0.43, 0.44, null]}, "highest_power_factor_over_relaxation_time_1e10_W_per_m_K2_s": {"300 K": 2.7, "600 K": null, "900 K": 14}, "doping_at_that_power_factor_per_cm3": {"300 K": 2e+19, "600 K": null, "900 K": 2e+20}, "seebeck_coefficient_at_that_power_factor_microvolt_per_K": {"300 K": -131, "600 K": null, "900 K": -120}, "gap_of_these_bands_eV": 5.06}, "structure": {"cell": {"a": 10.264, "b": 12.891, "c": 4.898}, "sites": [["Ba", "4c", 0.1664, 0.25, 0.2266], ["Al", "8d", 0.0922, 0.6319, 0.2937], ["Al", "8d", 0.1569, 0.0016, 0.7997], ["O", "4c", 0.3384, 0.25, 0.7082], ["O", "8d", 0.0693, 0.1162, 0.8024], ["O", "8d", 0.1097, 0.6134, 0.6454], ["O", "8d", 0.1899, 0.5312, 0.1453]], "relaxed_in": "r²SCAN", "starting_structure": "a calculated one from the Materials Project"}, "ground_state": {"method": "r²SCAN", "program": "dft", "energy_above_hull_meV_per_atom": 40, "magnetic_order": "none"}, "notes_on_the_results": {"notes": ["The bands have a gap of 5.06 eV, against a gap of 5.06 eV without spin–orbit coupling.", "The sums count the calculated bands' states within 1.2 eV of the band edges, with BoltzTraP2's limit on the Fermi function's argument (fd._FD_XMAX) set to 60. For the second set, our script finds the mean squared velocity at each energy in bins of 0.005 meV, on up to eight randomly shifted k-meshes.", "BoltzTraP2 interpolated the bands from 147 k-points that symmetry leaves distinct, and misses further points near the edges by about 3 meV. The crystal's lattice planes lie up to 12.9 Å apart, so each k-point near a band edge was put on a line of 12 across the zone, at right angles to those planes. As a check, the sums were repeated with lines of half as many, and with a Fourier series that is smoother from one line to the next, each time with other random shifts. That changes the given tables of Seebeck coefficients and conductivities by 5% or less, with a coefficient's size taken as at least 86 μV/K and at most 500. Any that it changes by over 5%, or doesn't give, is null, as is an axis's coefficient wherever its conductivity is. So is any mass or power factor that rests on one, or itself changes by over 10%, or whose best doping isn't settled.", "A Seebeck coefficient is also null where the Fermi level would lie over 0.5 eV beyond the gap, which wasn't calculated.", "The remaining notes are on the crystal's structure and ground state.", "The crystal's relaxation began in space group Pmc2_1 with 48 atoms in the primitive cell, and ended within 0.03 Å of the higher symmetry of space group Pnma.", "Another structure of this formula, one built by analogy with a form of SrAl₄O₇, in space group C2/c, lies 24 meV per atom below the crystal."]}, "run_times": {"this_property": ["r²SCAN+SOC single point with band energies, 4 runs (48 atoms, 16 k-points): from 56 s (bands at 10 k-points) to 17 min (bands at 97 k-points) on 16 vCPUs, summing to 23 min.", "BoltzTraP2, band interpolation and Boltzmann transport, 3 runs (48 atoms, 34 bands): from 25 s (93 irreducible k-points) to 30 s (147 irreducible k-points) on 4 vCPUs (AMD EPYC), summing to 84 s.", "Together these used 6.3 vCPU-hours."]}}